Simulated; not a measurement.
{"formula": "Ba2LaMg", "space_group": "P4mm", "property": "plasma frequency and Fermi velocity", "method": {"name": "r²SCAN", "program": "The DFT code and BoltzTraP2 26.3.1", "known_error": "In our tests on 28 metals, its plasma frequencies missed the measured ones by 13% in the median and were mostly too high, most of all in the magnets Fe and FeSn, at 1.7 and 2.6 times the measured."}, "notes": ["BoltzTraP2 interpolated the bands from 276 irreducible k-points. The sums over the Fermi surface are at 300 K, without spin–orbit coupling. The plasma frequency is Drude's, unscreened. All electrons are taken to have one mean free path λ, which isn't calculated. Correlations that make electrons heavier are left out.", "These are the figures of the magnetic order that is given, and can change much with that order.", "The remaining notes are on the crystal's structure and ground state.", "r²SCAN can give a metal moments that are too large, or that the real one lacks, and can choose the wrong order."], "values": {"plasma_frequency_eV": 1.69, "rms_fermi_velocity_1e5_m_per_s": 2.38, "resistivity_times_mean_free_path_1e-16_ohm_m2": 46.7, "lowest_plasma_frequency_eV": 0.95, "highest_plasma_frequency_eV": 1.95, "resistivity_times_mean_free_path_along_best_axis_1e-16_ohm_m2": 35.7, "resistivity_times_mean_free_path_along_worst_axis_1e-16_ohm_m2": 122, "spin_polarisation_of_current_percent": 14}, "structure": {"cell": {"a": 4.231, "c": 10.525}, "sites": [["Ba", "1a", 0, 0, 0], ["Ba", "1b", 0.5, 0.5, 0.355], ["La", "1a", 0, 0, 0.621], ["Mg", "1b", 0.5, 0.5, 0.7789]], "relaxed_in": "r²SCAN", "starting_structure": "a calculated one from the Alexandria database"}, "ground_state": {"method": "r²SCAN", "program": "dft", "energy_above_hull_meV_per_atom": 71, "magnetic_order": "ferromagnetic"}, "notes_on_the_results": {"notes": ["The plasma frequency is 1.95 eV in the ab plane and 0.95 along c, with a root mean square of 1.69.", "The resistivity times λ is 35.7 × 10⁻¹⁶ Ω m² in the ab plane and 122 along c, with a harmonic mean of 46.7.", "The mean plasma frequency is 1.27 eV for the majority spin and 1.10 eV for the minority spin, which add in squares. In these sums the two spins have 0.70 and 0.21 states per eV and atom, with root-mean-square velocities of 2.05 and 3.26 × 10⁵ m/s. With one relaxation time, the current's spin polarisation is 14%, in favour of the majority spin."]}, "run_times": {"this_property": ["r²SCAN single point with band energies, 5 runs (4 atoms, 1,152 k-points, spin-polarised): from 54 s (bands at 276 k-points) to 84 s (bands at 320 k-points) on 16 vCPUs (Intel Xeon), summing to 5.3 min.", "BoltzTraP2, band interpolation and Boltzmann transport, 3 runs (4 atoms, 8 bands): from 3 s (50 irreducible k-points) to 3 s (276 irreducible k-points) on 4 vCPUs (Intel Xeon), summing to 9 s.", "Together these used 86 vCPU-minutes."]}}